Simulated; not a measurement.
{"formula": "ScTi2Al2", "space_group": "P4/mbm", "property": "orbital make-up of the electronic states", "method": {"name": "r²SCAN, with Löwdin's projections of the states", "program": "our DFT code", "known_error": "In our tests on 61 crystals, our DFT code and VASP agreed within 0.05 eV on a centre and 1 point on a share nine times in ten, but another choice of orbitals often changes a share by 10 to 60% of itself, and typically moves a centre by 0.1 eV, or by 0.3 for an early metal's d and 0.7 for a metal's p."}, "notes": ["Our DFT code projects the states on free atoms' orbitals, made orthogonal by Löwdin's method, and our own script averages over energy, so counts and shares are approximate.", "A shell's centre is the mean energy of the middle 80% of its filled states, over all its element's atoms, and its marks are the means around their 10% and 90% points. Its count includes its share of the bonds, so a formally empty shell has one too.", "Energies are from the Fermi level, and states are counted down to −17 eV. A shell may have gaps between its marks, so its centre is a mean and needn't be a level. Weight in a distant band can pull a mark far out, and the centre too.", "Densities of states are of both spins, and are converged to about 5%, except beside narrow peaks and in dips. Those at the Fermi level are averaged over about 0.1 eV, so beside a steep edge they take in its tail.", "The rest of the states lies in shells that aren't named, such as most elements' outer s, or in no orbital, as between the atoms. Most metals' empty p shells aren't projected on, so their neighbours' counts and shares take in part of that weight.", "The d shell of Sc is wide enough to take in part of the neighbours' states, so its weight in the filled states and at the Fermi level can be too high.", "The remaining notes are on the crystal's structure and ground state.", "r²SCAN can give a metal moments that are too large, or that the real one lacks, and can choose the wrong order."], "structure": {"cell": {"a": 7.489, "c": 3.261}, "sites": [["Sc", "2a", 0, 0, 0], ["Ti", "4h", 0.1728, 0.6728, 0.5], ["Al", "4g", 0.3753, 0.8753, 0]], "relaxed_in": "r²SCAN", "starting_structure": "a calculated one from the Alexandria database"}, "values": {"filled_shells": {"Sc 3d": {"electrons_per_atom": 1.8, "centre_eV": -1.03, "lower_mark_eV": -3.4, "upper_mark_eV": -0.2}, "Ti 3d": {"electrons_per_atom": 3.0, "centre_eV": -1.06, "lower_mark_eV": -3.3, "upper_mark_eV": -0.2}, "Al 3p": {"electrons_per_atom": 2.5, "centre_eV": -2.3, "lower_mark_eV": -5.3, "upper_mark_eV": -0.7}}, "states_at_the_fermi_level_per_eV_per_atom": 1.2, "mean_states_per_eV_per_atom_in_ranges_from_the_fermi_level": {"−1.5 to 0 eV": 1.07, "−0.3 to 0 eV": 1.02, "0 to 0.3 eV": 0.71, "0 to 1.5 eV": 0.67}, "shares_at_the_fermi_level_percent": {"Ti 3d": 64, "Sc 3d": 19, "Al 3p": 6, "the rest": 11}, "states_at_the_fermi_level_per_eV_per_atom_of_its_element": {"Sc 3d": 1.16, "Ti 3d": 1.92, "Al 3p": 0.18}}, "ground_state": {"method": "r²SCAN", "program": "our DFT code", "energy_above_hull_meV_per_atom": 76, "magnetic_order": "antiferromagnetic"}, "notes_on_the_results": {"notes": ["Within 1.5 eV of the Fermi level the density of states, per eV and atom and averaged over about 0.1 eV, is highest (1.31) at −0.85 eV. It stays above half of that from −1.63 to +0.13 eV, which reaches beyond those 1.5 eV. Within 1.5 eV of the Fermi level it is lowest (0.28) at +0.50 eV."]}, "run_times": {"this_property": ["Our DFT code, r²SCAN single point with density of states (20 atoms, 150 k-points, 810-point k-mesh for the density of states, spin-polarised): 63 s on 16 vCPUs (Intel Xeon)."]}}